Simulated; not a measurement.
{"formula": "Cu2As", "space_group": "P4/nmm", "property": "surface energy and work function", "of": {"face": "(1 0 0)", "termination": "Cu2As, with Cu2As at 1.89 Å beneath it as cut"}, "method": {"name": "r²SCAN on a slab", "program": "dft", "known_error": "In our r²SCAN tests, work functions were 0.2 eV too low on average and up to 0.7 (37 faces of 16 crystals), and five elements' mean surface energies within 21% of measurement; compounds' are untested."}, "notes": ["The surface stress is rough: in our test on one face of a metal, it went from 0.8 to 1.9 N/m with the mesh and the thickness.", "The cut breaks 27.1 Cu–As (2.53 to 2.68 Å) and 18.0 Cu–Cu (2.58 to 2.68 Å) bonds per nm², for the two new faces together.", "The slab is bare and stoichiometric. A learned potential (PET-OMat) chose its cut and starting positions, from which r²SCAN relaxed it. A reconstruction may have been missed, and no other thickness was tried."], "structure": {"origin_choice": 2, "cell": {"a": 3.785, "c": 5.855}, "sites": [["Cu", "2a", 0.75, 0.25, 0], ["Cu", "2c", 0.25, 0.25, 0.3007], ["As", "2c", 0.25, 0.25, 0.7145]], "relaxed_in": "r²SCAN", "starting_structure": "a measured one from the Crystallography Open Database", "slab": {"atoms": 24, "thickness_A": 15.1, "surface_cell": {"a": 3.79, "b": 5.86, "gamma": 90.0}}}, "values": {"surface_energy_J_per_m2": 0.89, "work_function_eV": 4.93, "tensile_surface_stress_averaged_over_directions_N_per_m": 0.6, "outer_atoms_move_out_from_slab_middle_A": {"Cu": {"least": -0.48, "greatest": -0.14}, "As": 0.17}}, "ground_state": {"method": "r²SCAN", "program": "dft", "energy_above_hull_meV_per_atom": 16, "magnetic_order": "none"}, "notes_on_the_results": {"notes": ["Another cut of this face gives 0.79 J/m²."]}, "run_times": {"this_property": ["The learned potential PET-OMat, first guess at the structure, which DFT may not use (6 atoms): 10 s on 4 vCPUs (AMD EPYC).", "The learned potential PET-OMat, screening and relaxations of candidate slabs, 4 runs (at most 112 atoms): from 43 s (1 face) to 6.8 min (13 faces) on 16 vCPUs (AMD EPYC), summing to 9.7 min.", "r²SCAN relaxation in a fixed cell, 4 runs (cell with vacuum): from 14 s (18 atoms, 100 k-points, 4 steps) to 1.8 min (48 atoms, 40 k-points, 5 steps) on 16 vCPUs (AMD EPYC), summing to 3.7 min.", "r²SCAN single point, 5 runs: from 16 s (18 atoms, 225 k-points, cell with vacuum) to 2.0 min (48 atoms, 75 k-points, cell with vacuum) on 16 vCPUs (AMD EPYC), summing to 4.2 min.", "r²SCAN single point, 3 runs (6 atoms): from 17 s (2,700 k-points) to 45 s (2,520 k-points) on 4 vCPUs (AMD EPYC), summing to 93 s.", "Together these used 4.8 vCPU-hours.", "These runs were for 4 cuts of its faces together."]}}